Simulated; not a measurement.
{"formula": "Tl3Tb2ErSe6", "space_group": "C2/m", "property": "orbital make-up of the electronic states", "method": {"name": "r²SCAN+rVV10, with Löwdin's projections of the states", "program": "our DFT code", "known_error": "In our tests on 61 crystals, our DFT code and VASP agreed within 0.05 eV on a centre and 1 point on a share nine times in ten, but another choice of orbitals often changes a share by 10 to 60% of itself, and typically moves a centre by 0.1 eV, or by 0.3 for an early metal's d and 0.7 for a metal's p."}, "notes": ["Our DFT code projects the states on free atoms' orbitals, made orthogonal by Löwdin's method, and our own script averages over energy, so counts and shares are approximate.", "A shell's centre is the mean energy of the middle 80% of its filled states, over all its element's atoms, and its marks are the means around their 10% and 90% points. Its count includes its share of the bonds, so a formally empty shell has one too.", "Energies are from the valence-band top, and states are counted down to −17 eV. A shell may have gaps between its marks, so its centre is a mean and needn't be a level. Weight in a distant band can pull a mark far out, and the centre too.", "The shares of the highest filled and the lowest empty state are means over any states that are degenerate with them. Those within 0.3 eV can differ, since a flatter band nearby can outweigh that state.", "The rest of the states lies in shells that aren't named, such as most elements' outer s, or in no orbital, as between the atoms. Most metals' empty p shells aren't projected on, so their neighbours' counts and shares take in part of that weight.", "The d shells of Tb and Er are wide enough to take in part of the neighbours' states, so their weight in the filled states can be too high.", "These states are calculated without spin–orbit coupling, which would split Se 4p and Tl 6p.", "The remaining notes are on the crystal's structure and ground state.", "Tb and Er are calculated as trivalent, with their 4f electrons held in the core, so those moments and levels are left out. Their PAW files are pslibrary's, regenerated with an added f projector that was set by agreement with VASP.", "The gap in r²SCAN+rVV10 is typically 20 to 30% too narrow, by our tests.", "The ground state's values with spin–orbit coupling are our DFT code's without it, plus the changes that VASP finds in r²SCAN, since our DFT code can't add it with our PAW files that hold 4f electrons in the core."], "values": {"filled_shells": {"Tl 6s": {"electrons_per_atom": 1.9, "centre_eV": -5.0, "lower_mark_eV": -6.5, "upper_mark_eV": -1.6}, "Tl 6p": {"electrons_per_atom": 0.9, "centre_eV": null, "lower_mark_eV": null, "upper_mark_eV": -2.3}, "Tb 5d": {"electrons_per_atom": 1.8, "centre_eV": null, "lower_mark_eV": null, "upper_mark_eV": -1.8}, "Er 5d": {"electrons_per_atom": 1.8, "centre_eV": null, "lower_mark_eV": null, "upper_mark_eV": -1.8}, "Se 4p": {"electrons_per_atom": 4.6, "centre_eV": -2.73, "lower_mark_eV": -4.5, "upper_mark_eV": -1.5}}, "shares_within_0.3_eV_of_the_valence_band_top_percent": {"Se 4p": 75, "Tl 6s": 21, "Tl 6p": 1, "Tb 5d": 1, "the rest": 2}, "shares_within_0.3_eV_of_the_conduction_band_bottom_percent": {"Tb 5d": 40, "Tl 6p": 21, "Er 5d": 16, "Se 4p": 10, "Tl 6s": 1, "the rest": 12}, "shares_of_the_highest_filled_state_percent": {"Se 4p": 77, "Tl 6s": 22, "the rest": 1}, "shares_of_the_lowest_empty_state_percent": {"Tb 5d": 43, "Er 5d": 18, "Tl 6p": 15, "Se 4p": 9, "Tl 6s": 1, "the rest": 14}}, "structure": {"cell": {"a": 7.152, "b": 12.388, "c": 8.055, "beta": 107.22}, "sites": [["Tl", "2a", 0, 0, 0], ["Tl", "4g", 0, 0.3325, 0], ["Tb", "4h", 0, 0.1666, 0.5], ["Er", "2d", 0, 0.5, 0.5], ["Se", "4i", 0.239, 0, 0.7064], ["Se", "8j", 0.2335, 0.3351, 0.7055]], "relaxed_in": "r²SCAN+rVV10", "starting_structure": "a calculated one from the Alexandria database"}, "ground_state": {"method": "r²SCAN+rVV10", "program": "our DFT code", "energy_above_hull_meV_per_atom": 0, "magnetic_order_without_4f_moments": "none"}, "notes_on_the_results": {"notes": ["Part of Tl 6p lies far down, among the s bands, which pull its lower mark down to −12.9 eV, and can pull its centre too, which comes out at −5.07 eV, so neither is given as a value.", "Part of Tb 5d lies far down, among the s bands, which pull its lower mark down to −11.8 eV, and can pull its centre too, which comes out at −3.74 eV, so neither is given as a value.", "Part of Er 5d lies far down, among the s bands, which pull its lower mark down to −12.2 eV, and can pull its centre too, which comes out at −3.84 eV, so neither is given as a value."]}, "run_times": {"this_property": ["Our DFT code, r²SCAN+rVV10 single point with density of states (12 atoms, 100 k-points, 800-point k-mesh for the density of states): 75 s on 16 vCPUs (Intel Xeon)."]}}